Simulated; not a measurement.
{"formula": "Y5GeSn3", "space_group": "Cmce", "property": "random alloy", "of": {"alloy": "Y5(Ge1-xSnx)4", "x": 0.75}, "method": {"name": "r²SCAN on a special quasirandom cell of 54 atoms, at 0 K and without the entropy of mixing", "program": "The DFT code, and icet 4.0 for the arrangement", "known_error": "We have no test on such alloys, and in our tests on eight alloys of two metals, the mixing energy missed the measured or fitted one by 17 meV per atom on average, and by 48 in Cu–Au."}, "notes": ["Neither end member was found to have moments, and the cell was calculated without spin.", "The distances are means over each shared site's 7 or 9 nearest atoms in the structure that is given, and leave out any bond that the cell has formed since.", "Ge is spread evenly over 2 kinds of site, though real atoms may prefer one.", "The formation energy is relative to hcp Y (ferromagnetic in r²SCAN, unlike the real metal; the moments lower that metal by about 40 meV per Y atom), grey Sn and diamond Ge.", "r²SCAN puts grey tin, the reference for Sn, about 0.1 eV per atom too far below white tin, the metal (against the real difference in Mehl et al., arXiv:2010.07168). So a metal's formation energy can be about 0.1 eV too high for each Sn atom, as our fit to measured intermetallics also finds, with a wide scatter. That changes its energy above the hull only where elemental Sn is a competing phase."], "caution": "Some of these results are doubtful; see the notes after them.", "values": {"mixing_energy_meV_per_atom": 13.7, "interaction_parameter_eV_per_shared_site": 0.164, "formation_energy_eV_per_atom": -0.904, "density_g_per_cm3": 5.87, "volume_Å3_per_atom": 27.44, "volume_above_vegards_law_percent": 0.0, "mean_lengths_of_the_given_structures_bonds_Å": {"Y–Ge": 3.1, "Y–Sn": 3.19, "Ge–Sn": 3.1, "Sn–Sn": 3.0}}, "structure": {"cell": {"a": 15.382, "b": 7.95, "c": 8.106}, "sites": [["Y", "4a", 0, 0, 0], ["Y", "16g", 0.1398, 0.1731, 0.3306], [{"Ge": 0.25, "Sn": 0.75}, "8d", 0.2057, 0, 0], [{"Ge": 0.25, "Sn": 0.75}, "8f", 0, 0.1309, 0.6363]], "relaxed_in": "r²SCAN", "starting_structure": "one between the relaxed Y5Ge4 and Y5Sn4, both begun in the structure of Y5Ge4, which is a measured one from the Crystallography Open Database"}, "ground_state": {"method": "r²SCAN", "program": "dft", "energy_above_hull_meV_per_atom": 16}, "notes_on_the_results": {"notes": ["The cell didn't keep the structure that is given, since it was strained by 4%, so its values are those of a distorted form.", "The mixing energy takes the end members on the cell's own k-points, and would be 13.7 meV per atom with them on their usual meshes. In our tests on small cells of metals, the k-points left errors of up to 4 meV per atom in the mixing energy.", "The structure is the supercell's average, in Y5Ge4's symmetry, and the atoms lie up to 0.41 Å from its sites. A learned potential took the relaxation's first steps, and DFT finished it.", "Another structure of this formula, one built by analogy with a form of Zr₅Sn₃Si, in space group P6_3/mcm, lies 4 meV per atom below the crystal, which counts as a tie, and its volume is about 2% smaller."]}, "run_times": {"this_property": ["The learned potential PET-MAD, first guess at the structure, which DFT may not use, 2 runs: 11 s (36 atoms) and 16 s (18 atoms) on 4 vCPUs.", "r²SCAN single point, 7 runs: from 18 s (18 atoms, 90 k-points, light settings) to 87 s (36 atoms, 18 k-points, spin-polarised) on 4 vCPUs, summing to 5.9 min.", "r²SCAN single point, 6 runs (spin-polarised, light settings): from 16 s (18 atoms, 90 k-points) to 84 s (72 atoms, 24 k-points) on 16 vCPUs, summing to 4.9 min.", "r²SCAN single point (36 atoms, 48 k-points, spin-polarised, light settings): 4 s on one H100 GPU.", "r²SCAN relaxation, 2 runs (spin-polarised): 4 s (18 atoms, 90 k-points, 2 steps) and 11 s (36 atoms, 48 k-points, 10 steps) on one H100 GPU.", "r²SCAN relaxation, 2 runs (36 atoms): 36 s (100 k-points, 3 steps) and 5.6 min (48 k-points, spin-polarised, 9 steps) on 16 vCPUs.", "r²SCAN relaxation, 2 runs: 65 s (18 atoms, 90 k-points, spin-polarised, 2 steps) and 68 s (36 atoms, 48 k-points, 3 steps) on 4 vCPUs.", "r²SCAN single point with band energies (18 atoms, 5×5×5 k-mesh, bands at 122 k-points): 25 s on 16 vCPUs (Intel Xeon).", "r²SCAN single point, 2 runs (18 atoms): 26 s (16 k-points, spin-polarised) and 48 s (72 k-points, light settings) on 4 vCPUs (Intel Xeon).", "r²SCAN single point, 6 runs: from 19 s (18 atoms, 72 k-points, spin-polarised, light settings) to 6.2 min (54 atoms, 80 k-points) on 16 vCPUs (Intel Xeon), summing to 9.8 min.", "r²SCAN relaxation, 2 runs: 22 s (18 atoms, 90 k-points, 5 steps) and 8.3 min (54 atoms, 36 k-points, 7 steps) on 16 vCPUs (Intel Xeon).", "r²SCAN single point with band energies (18 atoms, 90 k-points, bands at 100 k-points): 34 s on 16 vCPUs (Intel Xeon).", "The learned potential PET-MAD, relaxations of the shaken end members, with the choice of their supercell, 2 runs: 48 s (90 atoms) and 51 s (54 atoms) on 4 vCPUs (AMD EPYC).", "HSE06 single point with band energies (18 atoms, 36 k-points, bands at 8 k-points): 77 s on 16 vCPUs (Intel Xeon).", "HSE06 single point with band energies (18 atoms, 36 k-points, bands at 8 k-points): 42 s on 32 vCPUs (Intel Xeon).", "icet and the learned potential PET-MAD, search for a special quasirandom structure, and its relaxation to start DFT from (54 atoms): 75 s on 4 vCPUs (AMD EPYC).", "Together these used 9.7 vCPU-hours and 18 s of an H100.", "Its runs, timed or not, include those on its pure end members."]}}